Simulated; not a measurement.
{"formula": "K3La2USe6", "space_group": "C2/m", "property": "relaxed structure and formation energy", "method": {"name": "r²SCAN+rVV10", "program": "dft", "known_error": "On compounds of Pa to Cm in our tests, with or without rVV10, it missed over 50 measured formation enthalpies by 0.07 to 0.08 eV per atom and 147 volumes by 2.2% on average. Its competing phases and elements may have used any of our builds. Put on one zero, their energies agreed within 0.13 meV per atom in nine of ten, but about one magnetic run in fifty ended in another state."}, "notes": ["A learned potential took the relaxation's first steps, and DFT finished it. No distortion of lower symmetry was looked for, except any that an order of spins or orbitals brings, so the crystal may be unstable against one.", "The values with spin–orbit coupling rest on a further run, with no atom moved and the spins started along c. All the others leave it out. With Pa to Cm we haven't tested the coupling's effect on the formation energy against measurement, and it can differ much between functionals and between programs.", "The hull is built from a list of measured and predicted phases of these elements, in the same method. Most of those were relaxed by a learned potential and then loosely by DFT, which in a few left the potential's cell as it was.", "In our tests the cohesive energies of Th to Cm missed by up to 1 eV per atom.", "A label such as K1 counts that element's sites, in the structure's order.", "The formation energy is relative to bcc K, double hcp La, α-U and trigonal Se.", "Our list of phases has no other structure of this formula, so none was compared.", "A partly filled 5f shell has several states in r²SCAN, and a calculation can end in one that is up to 0.1 eV per atom above the lowest, with another gap and another ranking of the magnetic orders.", "The moments on uranium are the spins alone, without the orbital moment, which opposes the spin and is usually as large or larger. The real moments on uranium, and their order, may be quite different, or they may vanish.", "Uranium has no stable isotope, so this crystal is radioactive.", "Its gap is called direct or indirect in the zone of the magnetic cell, which is twice as large as the crystal's primitive cell and folds its bands. r²SCAN puts the filled 5f levels of uranium too high and the empty ones too low, so the real gap may be much wider than r²SCAN's.", "With spin–orbit coupling a gap in r²SCAN+rVV10 is usually too narrow, so it needn't be nearer the real one than the gap without.", "r²SCAN+rVV10 can choose the wrong magnetic order, or give one to a crystal that really has none."], "caution": "Some of these results are doubtful; see the notes after them.", "values": {"formation_energy_eV_per_atom": -1.94, "energy_above_hull_meV_per_atom": 1, "cohesive_energy_eV_per_atom": 4.73, "band_gap_eV": 0.57, "gap_is_direct": true, "least_direct_gap_eV": 0.57, "density_g_per_cm3": 4.88, "volume_Å3_per_atom": 31.41, "magnetic_order": "antiferromagnetic", "kind_of_order_is_decided_in_this_method": true, "net_moment_μB_per_formula_unit": 0.0, "formation_energy_with_spin_orbit_eV_per_atom": -1.93, "band_gap_with_spin_orbit_eV": 0.45, "dimensions_of_bonding": 3, "is_polar": false, "nearest_neighbours_Å": {"U–Se": 2.98, "La–Se": 3.02, "K–Se": 3.31}, "neighbours": {"K1": "6 Se (4 at 3.31 and 2 at 3.35 Å) [KSe₆ octahedron, angles 82 to 98°]", "K2": "6 Se (4 at 3.31 and 2 at 3.34 Å) [KSe₆ octahedron, angles 82 to 98°]", "La": "6 Se at 3.02 Å [LaSe₆ octahedron, angles 85 to 94°]", "U": "6 Se at 2.98 Å [USe₆ octahedron, angles 87 to 93°]", "Se1": "1 U at 2.98 Å, 2 La at 3.02 Å and 3 K (2 at 3.31 and 1 at 3.35 Å)", "Se2": "1 U at 2.98 Å, 2 La at 3.02 Å and 3 K (2 at 3.31 and 1 at 3.34 Å)"}, "lowest_mixture_of_other_formulas": [{"formula": "KLaSe2", "space_group": "R-3m", "share_of_atoms": 0.667, "formation_energy_eV_per_atom": -2.097, "structure_is_by_analogy": true}, {"formula": "KUSe2", "space_group": "R-3m", "share_of_atoms": 0.333, "formation_energy_eV_per_atom": -1.63, "structure_is_from": "Alexandria"}], "energy_above_that_mixture_meV_per_atom": 1}, "structure": {"cell": {"a": 7.594, "b": 13.153, "c": 7.96, "beta": 108.55}, "sites": [["K", "2a", 0, 0, 0], ["K", "4g", 0, 0.3325, 0], ["La", "4h", 0, 0.1666, 0.5], ["U", "2d", 0, 0.5, 0.5], ["Se", "4i", 0.2431, 0, 0.7152], ["Se", "8j", 0.2361, 0.3356, 0.7152]], "relaxed_in": "r²SCAN+rVV10", "before_relaxation": {"source": "a calculated one from the Alexandria database", "space_group": "C2/m", "cell": {"a": 7.605, "b": 13.177, "c": 8.089, "beta": 108.28}, "sites": [["K", "2a", 0, 0, 0], ["K", "4g", 0, 0.332, 0], ["La", "4h", 0, 0.1664, 0.5], ["U", "2d", 0, 0.5, 0.5], ["Se", "4i", 0.2458, 0, 0.7107], ["Se", "8j", 0.2325, 0.3376, 0.7106]]}}, "notes_on_the_results": {"notes": ["Through its 6 Se, La shares edges with 3 La and 3 U. Through its 6 Se, U shares edges with 6 La. That count leaves out K.", "Spin–orbit coupling changes the gap by at most a third, and on average narrows the direct gaps by under a third of the least one, so the bands are taken not to be inverted by it. Its band edges weren't searched for again with spin–orbit coupling, so its gap with that may be too wide."]}, "run_times": {"relaxation_and_ground_state": ["The learned potential PET-OMat, first guess at the structure, which DFT may not use (12 atoms): 9 s on 4 vCPUs (Intel Xeon).", "r²SCAN+rVV10 single point (12 atoms, 3×3×3 k-mesh, spin-polarised): 1.9 min on 4 vCPUs (Intel Xeon).", "r²SCAN+rVV10 single point, 7 runs (spin-polarised): from 18 s (12 atoms, 60 k-points, light settings) to 2.0 min (24 atoms, 32 k-points, light settings) on 16 vCPUs, summing to 6.9 min.", "r²SCAN+rVV10 relaxation (12 atoms, 60 k-points, spin-polarised, 6 steps): 7.4 min on 16 vCPUs (Intel Xeon).", "r²SCAN+rVV10 single point (12 atoms, 60 k-points, light settings): 18 s on 4 vCPUs (Intel Xeon).", "r²SCAN+rVV10 single point, 3 runs (24 atoms, spin-polarised): from 25 s (32 k-points, light settings) to 2.3 min (64 k-points) on 16 vCPUs, summing to 3.5 min.", "r²SCAN+rVV10 single point with band energies, 4 runs (24 atoms, spin-polarised): from 52 s (24 k-points, bands at 11 k-points) to 5.2 min (64 k-points, bands at 114 k-points) on 16 vCPUs (Intel Xeon), summing to 13 min.", "r²SCAN+rVV10+SOC single point with band energies (24 atoms, 24 k-points, bands at 11 k-points): 5.5 min on 16 vCPUs (Intel Xeon).", "Together these used 9.8 vCPU-hours."]}}